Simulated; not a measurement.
{"what": "The least recoil energy that knocks HfCl off a surface, as in sputtering and in the ion step of plasma atomic layer etching", "surface": "bare amorphous HfO₂, then modified (O replaced by 2 Cl: 3 in the cell, or 2.5 per nm²)", "kick": "It's given to the group HfCl, led by its Hf, along the outward normal. All its atoms get the same velocity, whereas a real collision usually hits one. Of a recoil of the Hf alone, only 83% would be the motion of the group as a whole, so its threshold could be quite different.", "series": "Other records change the material, its ending, the modifier, its coverage, the kicked atoms or the angle.", "method": "Born–Oppenheimer molecular dynamics in plane-wave PAW DFT, with r²SCAN in VASP, a cutoff of 400 eV and no dipole correction. It has Γ alone, Gaussian smearing of 0.08 eV, whose free energy it follows, and the PAW files Cl, H, Hf_pv and O.", "search": "The kicked atoms are given one common velocity, and the rest start still, at 0 K. Velocity Verlet moves them on VASP's forces, with no thermostat and a time step that keeps each move under about 0.1 Å. As bonds stretch, the electrons are solved again from spin-polarised starts, and a lower state is taken. A trial near the threshold then goes back to about where that state became the lower. The energy that it still gains is added to the outward motion of the kicked atoms and their ligands. A trial ends once the leading atom has turned back, or has come clear, with whatever it carries, by 2.5 Å more than the covalent radii's sum and at least 4 Å, or by 0.8 Å less once it's over the whole slab and pulled by under 0.2 eV/Å. One that does neither in 1.6 ps or 700 steps, or that nears the slab's next image, counts as not leaving. One that is clear counts as leaving if it has energy to spare. That is its kinetic energy along the normal, less the binding that remains and the numerical drift of the total energy, of which a hot molecule, or one with atoms that weren't kicked, is charged only its rise's share. The binding comes from the slab and the fragment calculated apart, each neutral and as it stands. Kicks are tried until one that takes it off and one that doesn't lie within 6%. That assumes that a stronger kick never does less, which can fail where the atom runs into others or can take them with it. Where that seemed likely, a weaker kick was tried too.", "limits": "This is one site and one direction, and counts only the first flight. What leaves is taken to be neutral, and the electrons stay in their lowest state that was found. Their total spin is free to change, which a real flight may be too quick for, and would then cost more. There are no vibrations, which would spread the threshold, and no spin–orbit coupling, which would lower it for a heavy open-shell atom. It isn't the ion energy at which sputtering begins, since an ion passes on only part of its energy, and that has to be turned outwards.", "check_against_measurements": "Three thresholds in r²SCAN were checked against electron-beam damage. A threshold's largest part is the energy to free an atom, which was checked by 24 elements' cohesive energies, without zero-point or spin–orbit terms. In r²SCAN those are a mean of 0.36 eV (6%) off, and the differences between elements 0.51 eV (25%), of which 94% have the right sign. The three thresholds meet the marks that were set beforehand, and those differences miss theirs, of 20%. Neither check has a surface of this sort, so it's unchecked.", "slab": "Hf₂₈Cl₆H₆O₅₆, over 119 Å². The slab was cut from a glass that the learned potential PET-MAD-S 1.6 quenched from the melt, and that r²SCAN+rVV10 relaxed to zero stress. Its lower part is held, and carries three split water molecules. That potential placed the water, and annealed the slab, and r²SCAN+rVV10 then chose among several forms. Of the surface before its modification: This is one patch of 1.2 nm² of one glass, whose sites differ from each other and from other patches'. The modified layer is the lowest, in r²SCAN+rVV10 in our DFT code, of those that learned potentials proposed after 6,334 trial structures. A plasma leaves a layer that is less ordered, and often thicker. Its lattice is r²SCAN+rVV10's, from our DFT code. Its free atoms were relaxed in r²SCAN in VASP, to a largest force of 0.03 eV/Å.", "threshold_in_r²SCAN": {"eV": 15.1, "between_eV": [14.95, 15.77], "found": "where the spare energy vanishes, by interpolation", "the_Hf_leaves_just_above_it_as": "HfCl₃O"}, "doubts": ["Some of these results are doubtful; see the notes after them."], "the_kicked_atoms": {"about": "In r²SCAN, before the kick. Bonds are judged by distance, up to 1.25 times the covalent radii's sum, but none is counted between a compound's cations, and only one for an H on a non-metal. Bader's charges scatter by about 0.1 e between like atoms.", "kicked_mass_Da": 213.9, "depth_of_the_Hf_under_the_highest_atom_Å": 2.38, "bonds_to_the_rest_Å": {"Hf–O": [1.93, 2.0], "Hf–Cl": [2.53, 2.55, 2.88]}, "bonds_within_the_group_Å": {"Hf–Cl": [2.39]}, "Bader_charges_e": {"the_kicked_Hf": 2.48, "the_whole_group": 1.83, "mean_of_the_atoms_that_hold_it": {"Cl": -0.67, "O": -1.25}}, "the_slab's_gap_on_these_k_points_eV": 4.4}, "frozen_removal_energy": {"about": "The energy to take the kicked atoms far away with every atom frozen, theirs and the slab's, as single points on the r²SCAN structure. The slab and the free atoms are each neutral, and each the lowest that a few starting spins led to. The other methods start from r²SCAN's electronic states, and only rVV10 has long-range dispersion. Nothing relaxes, so it's more than a desorption energy.", "eV": {"r²SCAN": 17.96, "r²SCAN+rVV10": 18.27, "PBEsol": 17.99, "RPBE": 16.11, "HSE06": 17.93}, "the_methods": "agree that it costs energy", "spread_eV": 2.17, "spread_%_of_r²SCAN's": 12.1, "moments_in_r²SCAN_μB": {"free HfCl": 1, "the slab that is left": 3.0}}, "trials_in_r²SCAN": [{"kick_eV": 12.71, "outcome": "HfCl₃O comes clear, but would fall back", "after_fs": 356, "steps_calculated": 127, "highest_rise_of_the_group's_centre_Å": 4.25, "binding_that_remains_eV": 1.04, "spare_eV": -0.85, "gained_by_changes_of_spin_state_eV": 0.02, "drift_of_the_total_energy_%_of_the_kick": 3.9}, {"kick_eV": 14.95, "outcome": "HfCl₃O comes clear, but would fall back", "after_fs": 300, "steps_calculated": 113, "highest_rise_of_the_group's_centre_Å": 4.83, "binding_that_remains_eV": 1.42, "spare_eV": -0.1, "drift_of_the_total_energy_%_of_the_kick": 3.0}, {"kick_eV": 15.77, "outcome": "HfCl₃O leaves", "after_fs": 276, "steps_calculated": 115, "highest_rise_of_the_group's_centre_Å": 4.89, "kinetic_energy_along_the_normal_eV": 2.07, "binding_that_remains_eV": 1.33, "spare_eV": 0.54, "gained_by_changes_of_spin_state_eV": 0.03, "drift_of_the_total_energy_%_of_the_kick": 2.7}, {"kick_eV": 15.96, "outcome": "HfCl₃O leaves", "after_fs": 271, "steps_calculated": 113, "highest_rise_of_the_group's_centre_Å": 4.89, "kinetic_energy_along_the_normal_eV": 2.15, "binding_that_remains_eV": 1.32, "spare_eV": 0.63, "gained_by_changes_of_spin_state_eV": 0.01, "drift_of_the_total_energy_%_of_the_kick": 2.6}, {"kick_eV": 16.84, "outcome": "HfCl₃O leaves", "after_fs": 263, "steps_calculated": 108, "highest_rise_of_the_group's_centre_Å": 5.04, "kinetic_energy_along_the_normal_eV": 2.45, "binding_that_remains_eV": 1.41, "spare_eV": 0.81, "gained_by_changes_of_spin_state_eV": 0.03, "drift_of_the_total_energy_%_of_the_kick": 2.7}, {"kick_eV": 25.45, "outcome": "HfCl₂O leaves", "after_fs": 150, "steps_calculated": 90, "highest_rise_of_the_group's_centre_Å": 4.85, "kinetic_energy_along_the_normal_eV": 9.49, "binding_that_remains_eV": 0.25, "spare_eV": 9.11, "drift_of_the_total_energy_%_of_the_kick": 0.8}], "the_slowest_flight_that_left": {"about": "In r²SCAN, after the kick of 15.77 eV. The rise, the kinetic energy and the pull are along the normal, for the centre of mass of the kicked atoms with any ligands that hung on them, less any that have broken away. Their moment is that within the PAW spheres, which hold only part of it.", "columns": ["fs", "rise_Å", "kinetic_energy_eV", "the_cell's_potential_energy_eV", "pull_back_eV_per_Å", "moment_μB"], "rows": [[15.0, 0.55, 13.85, 1.7, 5.72, 0.0], [31.15, 1.09, 10.22, 4.5, 7.66, 0.0], [47.78, 1.54, 6.71, 6.55, 7.12, 0.0], [68.52, 2.01, 5.15, 7.37, 2.25, 0.0], [94.84, 2.51, 3.09, 8.35, 1.93, 0.0], [125.85, 3.03, 3.14, 9.91, -0.51, 0.0], [154.64, 3.51, 2.95, 10.11, 1.62, 0.0], [189.58, 4.02, 1.81, 10.86, 4.17, 0.0], [233.65, 4.5, 1.12, 11.44, 1.77, 0.0]], "hardest_pull_eV_per_Å": 7.85, "at_a_rise_of_Å": 1.26, "as_HfCl₃O_comes_clear": {"angle_from_the_normal_deg": 13, "kinetic_energy_of_its_sideways_motion_eV": 0.11, "kinetic_energy_of_its_rotation_and_vibration_eV": 0.96, "kinetic_energy_of_the_slab_eV": 2.27, "largest_move_of_an_atom_of_the_slab_Å": 0.74}}, "tests_of_the_method": {"The frozen removal energy in r²SCAN on a shifted 2×2 mesh": {"eV": 17.97, "difference_eV": 0.01, "difference_%": 0.1}}, "structure": {"about": "In Å, with atoms counted from 0.", "cell": [[11.045, 0.0, 0.0], [-0.301, 10.819, 0.0], [0.0, 0.0, 27.5]], "symbols": ["O", "O", "O", "Hf", "Hf", "O", "O", "O", "Hf", "O", "Hf", "Hf", "O", "O", "O", "O", "O", "Hf", "O", "Hf", "Hf", "O", "O", "O", "O", "O", "O", "Hf", "O", "O", "Hf", "O", "Hf", "Hf", "O", "Hf", "O", "O", "O", "Hf", "O", "H", "H", "O", "H", "H", "O", "H", "H", "O", "Hf", "O", "O", "O", "O", "O", "Hf", "Hf", "O", "O", "Hf", "O", "O", "Hf", "O", "O", "O", "O", "Hf", "O", "Hf", "O", "Hf", "O", "O", "O", "O", "Hf", "O", "Hf", "Hf", "Hf", "O", "O", "O", "Hf", "O", "O", "O", "Hf", "Cl", "Cl", "Cl", "Cl", "Cl", "Cl"], "positions": [[4.261, 1.958, 4.916], [9.528, 8.735, 4.066], [10.165, 4.413, 4.75], [1.026, 4.792, 4.981], [-0.088, 9.996, 4.558], [4.146, 7.474, 2.655], [6.901, 8.256, 4.61], [1.971, 3.436, 3.627], [3.057, 7.979, 4.209], [5.046, 4.194, 6.951], [2.333, 1.742, 4.914], [5.618, 2.347, 6.356], [9.872, 0.572, 5.287], [7.57, 2.533, 5.751], [1.544, 9.102, 3.87], [0.983, 5.385, 6.872], [2.018, 6.307, 4.3], [8.725, 8.243, 5.782], [9.403, 6.454, 6.39], [8.717, 4.309, 6.109], [5.617, 9.168, 6.042], [10.53, 9.066, 6.431], [4.279, 2.08, 8.061], [5.564, 0.263, 6.567], [1.72, 0.124, 5.932], [3.958, 7.954, 6.117], [6.887, 7.56, 6.973], [8.797, 1.012, 6.78], [7.66, 9.826, 6.836], [9.74, 2.813, 7.216], [-0.152, 6.857, 7.828], [7.726, 4.499, 7.956], [0.732, 10.249, 7.7], [0.517, 3.438, 7.92], [1.548, 3.061, 6.13], [6.206, 5.764, 7.69], [1.466, 8.172, 7.661], [6.846, 1.814, 8.203], [5.192, 9.052, 8.168], [3.387, 7.977, 8.179], [6.962, 5.309, 5.578], [6.879, 6.044, 4.958], [6.892, 8.544, 3.691], [1.034, 0.885, 3.479], [0.503, 1.544, 3.021], [2.618, 3.776, 3.006], [4.565, 9.685, 4.312], [4.377, 10.627, 4.22], [3.936, 6.808, 2.0], [4.178, 6.138, 8.349], [4.053, 3.956, 8.797], [9.394, 8.098, 8.802], [9.953, 0.204, 8.259], [10.3, 5.044, 8.606], [5.79, 4.341, 9.604], [2.779, 10.182, 8.567], [5.173, 0.317, 8.661], [7.379, 8.692, 8.728], [0.984, 1.505, 8.35], [3.826, 2.846, 10.693], [7.406, 3.167, 9.592], [-0.048, 3.158, 10.212], [0.396, 6.857, 9.919], [4.519, 5.417, 13.157], [6.763, 6.865, 9.402], [0.417, 9.927, 9.705], [4.382, 0.145, 10.576], [6.694, 10.431, 9.486], [10.758, 1.082, 9.986], [8.285, 4.731, 10.778], [10.275, 5.146, 10.585], [8.827, 1.775, 10.324], [2.199, 10.058, 10.719], [2.075, 4.082, 9.204], [6.417, 1.771, 10.886], [7.862, 8.683, 10.886], [2.97, 8.107, 10.237], [10.139, 8.592, 10.751], [6.04, 6.405, 12.515], [7.474, 6.611, 11.226], [7.582, 10.988, 11.13], [4.736, 1.605, 11.906], [1.55, 1.245, 11.054], [9.567, 10.507, 11.31], [0.836, 5.022, 11.786], [1.884, 3.316, 11.111], [9.488, 6.822, 11.608], [3.368, 5.404, 11.518], [0.912, 8.636, 11.788], [1.907, 6.834, 11.408], [2.853, 3.093, 13.486], [2.815, 7.24, 13.704], [6.047, 3.408, 13.243], [6.386, 10.801, 13.245], [3.309, -0.174, 13.142], [4.703, 5.418, 15.538]], "held_atoms": [0, 1, 2, 3, 4, 5, 6, 7, 8, 9, 10, 11, 12, 13, 14, 15, 16, 17, 18, 19, 20, 21, 22, 23, 24, 25, 26, 27, 28, 29, 30, 31, 32, 33, 34, 35, 36, 37, 38, 39, 40, 41, 42, 43, 44, 45, 46, 47, 48], "kicked_atoms": [63, 95], "direction_of_the_kick": [0, 0, 1], "moves_of_over_0.2_Å_by_the_end_of_the_trial_at_15.77_eV": {"O 52": [-0.18, -0.07, 0.1], "Hf 57": [0.03, 0.22, -0.09], "O 59": [0.18, 0.09, 0.17], "O 61": [0.04, -0.03, 0.21], "O 62": [0.17, -0.11, -0.12], "Hf 63": [0.8, 0.0, 4.94], "Hf 72": [0.04, 0.2, 0.05], "O 73": [0.03, -0.46, -0.07], "O 74": [0.08, 0.16, 0.25], "O 78": [0.57, 0.45, 5.89], "Hf 79": [0.2, 0.09, -0.14], "Hf 85": [0.13, 0.2, 0.14], "O 86": [0.09, 0.04, -0.25], "O 87": [-0.18, -0.16, -0.7], "Hf 89": [0.08, 0.01, -0.24], "Cl 90": [-0.35, -0.47, -0.04], "Cl 91": [0.25, -0.96, 3.62], "Cl 92": [-0.02, 0.16, 3.21], "Cl 93": [-0.02, 0.25, 0.2], "Cl 94": [0.13, -0.27, 0.05], "Cl 95": [-0.28, -0.63, 4.64]}}, "notes_on_the_results": {"doubts": ["At 14.95 eV, HfCl₃O came clear with no moment, though it has an odd number of electrons when neutral. So it's probably an ion there, and the binding that remains, 1.42 eV (10% of the kick), includes the cost of making it neutral. As an ion, it may leave after a weaker kick."]}, "run_times": ["r²SCAN relaxation in VASP (96 atoms): 1,011 s on 16 vCPUs (Intel Xeon).", "single point in VASP (r²SCAN), 10 runs (91 to 96 atoms): 152 to 2,614 s each on 16 vCPUs (AMD EPYC, Intel Xeon).", "single points of a free atom or molecule in VASP, in several spin states (r²SCAN), 7 runs (2 to 5 atoms): 146 to 772 s each on 16 vCPUs (AMD EPYC, Intel Xeon).", "a leg of a r²SCAN trajectory in VASP, 24 runs (96 atoms): 2,101 to 13,034 s each on 16 vCPUs (AMD EPYC, Intel Xeon).", "single points in VASP (r²SCAN, r²SCAN+rVV10, PBEsol, RPBE), 2 runs (94 to 96 atoms): 348 to 1,015 s each on 16 vCPUs (AMD EPYC).", "single points of a free atom or molecule in VASP, in several spin states (r²SCAN, r²SCAN+rVV10, PBEsol, RPBE) (2 atoms): 203 s on 16 vCPUs (AMD EPYC).", "r²SCAN single point in VASP, with Bader's charges by critic2 (96 atoms): 220 s on 16 vCPUs (AMD EPYC).", "single points in VASP (r²SCAN, HSE06), 2 runs (94 to 96 atoms): 818 to 3,292 s each on 16 vCPUs (AMD EPYC).", "single points of a free atom or molecule in VASP, in several spin states (r²SCAN, HSE06) (2 atoms): 160 s on 16 vCPUs (AMD EPYC)."]}